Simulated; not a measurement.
{"formula": "Sr2Pb7O16", "space_group": "R-3", "property": "refractive index and optical absorption", "method": {"name": "r²SCAN by independent particles, moved to HSE06's gap, without excitons, local fields, phonons or spin–orbit coupling", "program": "dft", "known_error": "In our tests on 54 crystals with direct gaps over 1.2 eV, it missed the refractive index measured below the gap by 3% on average, while Abbe numbers were about a quarter too high, and absorption near the edge was often only half the measured."}, "caution": "Some of these results are doubtful; see the notes after them.", "structure": {"cell": {"a": 6.701, "c": 27.213}, "sites": [["Sr", "6c", 0, 0, 0.3343], ["Pb", "3a", 0, 0, 0], ["Pb", "18f", 0.0039, 0.3595, 0.8847], ["O", "6c", 0, 0, 0.2368], ["O", "6c", 0, 0, 0.4301], ["O", "18f", 0.0056, 0.2895, 0.961], ["O", "18f", 0.0154, 0.2791, 0.1378]], "relaxed_in": "r²SCAN", "starting_structure": "a guess, made by putting other elements into another crystal's structure, and relaxing or resizing it with learned potentials"}, "values": {"refractive_index_at_long_wavelengths": 2.43, "electronic_permittivity": 5.93, "refractive_index_at_589_nm": 2.59, "refractive_index_at_589_nm_by_polarisation": {"across c": 2.54, "along c": 2.69}, "birefringence_at_long_wavelengths": 0.031, "birefringence_at_589_nm": 0.151, "abbe_number": null, "onset_of_direct_absorption_at_1_per_μm_eV": 1.28, "onset_above_band_gap_eV": 0.52, "onset_of_direct_absorption_at_10_per_μm_eV": 2.47, "direct_absorption_at_589_nm_per_μm": 7.1, "efficiency_of_an_ideal_solar_cell_0.5_μm_thick_by_direct_absorption_percent": 16.0}, "ground_state": {"method": "r²SCAN", "program": "dft", "energy_above_hull_meV_per_atom": 0, "magnetic_order": "none"}, "notes_on_the_results": {"notes": ["Every transition is moved up by 0.72 eV, which makes the least direct gap 0.95 eV, as in HSE06. The band gap in HSE06 is 0.76 eV, and without phonons nothing is absorbed between the two.", "The transition across r²SCAN's least direct gap, at Γ, is forbidden or nearly so: its Kane energy 2|p|²/m is under 0.01 eV. The first transition at that point whose mean Kane energy is 1 eV or more lies 0.49 eV higher.", "Direct absorption that is under 1 per μm, but can still matter in a thick piece, begins at the least direct gap of 0.95 eV.", "Some polarisation reaches 1 per μm at 1.25 eV, and at 1.43 eV all of them do, a spread of 0.18 eV. By axis, it is first reached at 1.25 eV across c and 1.43 eV along c.", "Up to 8 eV, the mean ε₂, smoothed by 0.1 eV, has peaks of 4.5 at 4.3 eV and 3.5 at 5.8 eV.", "Light of 589 nm lies above the direct gap, so the index there is the real part of a complex one, which we haven't tested and which can change fast with the wavelength. The mean index doesn't rise from 656 nm to 486, where it is 2.61 and 2.60, so it has no Abbe number.", "Sunlight (AM1.5G) offers 57.0 mA/cm² above the band gap of 0.76 eV, of which a film 500 nm thick on a mirror, with no reflection at its front, absorbs 37.0 by direct transitions. With only the radiative loss of a perfect absorber with that gap, a film's efficiency would be 16.0%. That is as uncertain as the absorption near the edge.", "The shift exceeds the gap that it corrects, so the strength of the absorption near the edge is uncertain. If p, d or f levels of Pb form a band edge, spin–orbit coupling mixes them, which can brighten a weak or forbidden transition, though not one that parity forbids, and can shrink the spread between polarisations.", "The onsets share the error of HSE06's gap. In our tests on 27 semiconductors to which it gave under 1 eV, HSE06 missed the measured gap by 0.2 eV on average.", "The remaining notes are on the crystal's structure and ground state.", "In r²SCAN, a gap as narrow as this crystal's is often half the real one, or less."]}, "run_times": {"this_property": ["HSE06 single point with band energies, 2 runs (25 atoms, 49 k-points): 44 s (bands at 3 k-points) and 55 s (bands at 4 k-points) on 16 vCPUs (Intel Xeon).", "r²SCAN single point with independent-particle optics (25 atoms, 108 k-points, 193 bands, k·p interpolation between the k-points): 63 s on 16 vCPUs (Intel Xeon).", "r²SCAN single point with independent-particle optics (25 atoms, 108 k-points, 1 k-point for the optics, 39 empty bands): 78 s on 16 vCPUs (Intel Xeon).", "Together these used 64 vCPU-minutes."]}}